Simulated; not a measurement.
{"formula": "TiNb4Al", "space_group": "P2_1/m", "property": "orbital make-up of the electronic states", "method": {"name": "r²SCAN, with Löwdin's projections of the states", "program": "our DFT code", "known_error": "In our tests on 61 crystals, our DFT code and VASP agreed within 0.05 eV on a centre and 1 point on a share nine times in ten, but another choice of orbitals often changes a share by 10 to 60% of itself, and typically moves a centre by 0.1 eV, or by 0.3 for an early metal's d and 0.7 for a metal's p."}, "notes": ["Our DFT code projects the states on free atoms' orbitals, made orthogonal by Löwdin's method, and our own script averages over energy, so counts and shares are approximate.", "A shell's centre is the mean energy of the middle 80% of its filled states, over all its element's atoms, and its marks are the means around their 10% and 90% points. Its count includes its share of the bonds, so a formally empty shell has one too.", "Energies are from the Fermi level, and states are counted down to −17 eV. A shell may have gaps between its marks, so its centre is a mean and needn't be a level. Weight in a distant band can pull a mark far out, and the centre too.", "Densities of states are of both spins, and are converged to about 5%, except beside narrow peaks and in dips. Those at the Fermi level are averaged over about 0.1 eV, so beside a steep edge they take in its tail.", "The rest of the states lies in shells that aren't named, such as most elements' outer s, or in no orbital, as between the atoms. Most metals' empty p shells aren't projected on, so their neighbours' counts and shares take in part of that weight."], "structure": {"cell": {"a": 5.575, "b": 4.628, "c": 8.598, "beta": 109.03}, "sites": [["Ti", "2e", 0.1238, 0.25, 0.2458], ["Nb", "2e", 0.2758, 0.25, 0.9233], ["Nb", "2e", 0.4792, 0.25, 0.5792], ["Nb", "2e", 0.7741, 0.25, 0.9116], ["Nb", "2e", 0.979, 0.25, 0.586], ["Al", "2e", 0.6292, 0.25, 0.2536]], "relaxed_in": "r²SCAN", "starting_structure": "a calculated one from the Alexandria database"}, "values": {"filled_shells": {"Ti 3d": {"electrons_per_atom": 2.7, "centre_eV": -1.32, "lower_mark_eV": -3.0, "upper_mark_eV": -0.2}, "Nb 4d": {"electrons_per_atom": 4.3, "centre_eV": -1.64, "lower_mark_eV": -3.4, "upper_mark_eV": -0.4}, "Al 3p": {"electrons_per_atom": 2.3, "centre_eV": -2.53, "lower_mark_eV": -4.1, "upper_mark_eV": -0.6}}, "states_at_the_fermi_level_per_eV_per_atom": 1.0, "mean_states_per_eV_per_atom_in_ranges_from_the_fermi_level": {"−1.5 to 0 eV": 1.33, "−0.3 to 0 eV": 1.12, "0 to 0.3 eV": 0.92, "0 to 1.5 eV": 0.76}, "shares_at_the_fermi_level_percent": {"Nb 4d": 68, "Ti 3d": 16, "Al 3p": 7, "the rest": 10}, "states_at_the_fermi_level_per_eV_per_atom_of_its_element": {"Ti 3d": 0.95, "Nb 4d": 1.02, "Al 3p": 0.4}}, "ground_state": {"method": "r²SCAN", "program": "our DFT code", "energy_above_hull_meV_per_atom": 84, "magnetic_order": "none"}, "notes_on_the_results": {"notes": ["Within 1.5 eV of the Fermi level the density of states, per eV and atom and averaged over about 0.1 eV, is highest (1.56) at −1.25 eV. It stays above half of that from −2.18 to +0.72 eV, which reaches beyond those 1.5 eV. Within 1.5 eV of the Fermi level it is lowest (0.47) at +0.90 eV."]}, "run_times": {"this_property": ["Our DFT code, r²SCAN single point with density of states (12 atoms, 280 k-points, 1,456-point k-mesh for the density of states): 44 s on 16 vCPUs (AMD EPYC)."]}}